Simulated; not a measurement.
{"formula": "Ba3ScTe5", "space_group": "P6_3/mcm", "property": "Seebeck coefficient against doping and temperature", "of": {"carriers": "holes"}, "method": {"name": "Boltzmann equation at a constant relaxation time, on HSE06's bands with spin–orbit coupling, as our own script fitted them to its levels and r²SCAN's", "program": "The DFT code and BoltzTraP2 26.3.1", "known_error": "In our tests on five undoped semimetals at 300 K, it had the wrong sign in two, and missed the measured coefficients by 8 to 79 μV/K, while it gave another, Fe₂VAl, a false gap of about 1 eV. In later tests with the DFT code on ScAs and WSi₂, whose bands overlap by over 1 eV, it had the right signs, and missed their small coefficients by up to 7 μV/K. Our only test on a doped crystal whose bands overlap by over 0.1 eV in r²SCAN was Cu₃SbSe₄, which is really a semiconductor, and there it missed measured coefficients by up to 370 μV/K. Our checks add no k-points between the lines that a note describes, so a value can occasionally be off by several times what they show, above all where many bands cross near an edge, as in a supercell."}, "notes": ["Each mass is that of one parabolic band with as many holes and the same conductivity or Seebeck coefficient. Those are of the holes alone, and count the undoped crystal's own among them. The Seebeck mass is null where no such band was found.", "While one sign of carrier conducts, the coefficient depends on how the relaxation time changes with energy, and not on its length. The second set of values has scattering in proportion to the density of states, which in doped crystals missed measurements by more, nearly always falling short, and sometimes had the wrong sign. Among undoped semimetals it had the measured sign in CoSi, NbP, NbAs, TaAs and ScAs, but on r²SCAN's bands not in Fe₂VAl.", "Doping only moves the Fermi level in the static crystal's bands, which is crude at 10²¹ per cm³. Phonon drag and polarons are left out, and whether the crystal can be so doped or so heated isn't calculated."], "caution": "Some of these results are doubtful; see the notes after them.", "values": {"net_doping_per_cm3": [1e+18, 1e+19, 1e+20, 1e+21], "seebeck_coefficient_microvolt_per_K": {"300 K": [1, 1, 0, -1], "600 K": [1, 1, 1, -1], "900 K": [3, 3, 2, -1]}, "seebeck_coefficient_with_scattering_by_density_of_states_microvolt_per_K": {"300 K": [11, 10, 2, -2], "600 K": [28, 26, 15, -4], "900 K": [36, 35, 26, -6]}, "seebeck_coefficient_by_axis_microvolt_per_K": {"a": {"300 K": [null, null, null, null], "600 K": [null, null, null, null], "900 K": [null, null, null, null]}, "c": {"300 K": [1, 1, 0, -1], "600 K": [2, 2, 1, -1], "900 K": [3, 3, 3, -1]}}, "conductivity_over_relaxation_time_1e18_per_ohm_m_s": {"300 K": [150, 150, 150, 150], "600 K": [150, 150, 150, 150], "900 K": [150, 150, 150, 150]}, "conductivity_over_relaxation_time_by_axis_1e18_per_ohm_m_s": {"a": {"300 K": [null, null, null, null], "600 K": [null, null, null, null], "900 K": [null, null, null, null]}, "c": {"300 K": [450, 450, 450, 460], "600 K": [450, 450, 450, 460], "900 K": [450, 450, 450, 460]}}, "undoped_seebeck_coefficient_microvolt_per_K": {"300 K": 1, "600 K": 1, "900 K": 3}, "undoped_seebeck_coefficient_with_scattering_by_density_of_states_microvolt_per_K": {"300 K": 11, "600 K": 28, "900 K": 36}, "undoped_seebeck_coefficient_by_axis_microvolt_per_K": {"a": {"300 K": null, "600 K": null, "900 K": null}, "c": {"300 K": 1, "600 K": 2, "900 K": 3}}, "undoped_conductivity_over_relaxation_time_1e18_per_ohm_m_s": {"300 K": 150, "600 K": 150, "900 K": 150}, "undoped_conductivity_over_relaxation_time_by_axis_1e18_per_ohm_m_s": {"a": {"300 K": null, "600 K": null, "900 K": null}, "c": {"300 K": 450, "600 K": 450, "900 K": 450}}, "undoped_carriers_of_each_sign_per_cm3": {"300 K": 1.6e+21, "600 K": 1.6e+21, "900 K": 1.6e+21}, "fermi_level_below_the_valence_band_top_eV": {"300 K": [0.38, 0.38, 0.43, 0.98], "600 K": [0.39, 0.39, 0.44, 0.97], "900 K": [0.41, 0.42, 0.45, 0.97]}, "conductivity_mass_in_electron_masses": {"300 K": [0.61, 0.61, 0.62, 0.73], "600 K": [0.59, 0.59, 0.61, 0.73], "900 K": [0.58, 0.58, 0.6, 0.73]}, "seebeck_mass_in_electron_masses": {"300 K": [null, null, null, null], "600 K": [null, null, null, null], "900 K": [null, null, null, null]}, "highest_power_factor_over_relaxation_time_1e10_W_per_m_K2_s": {"300 K": null, "600 K": 0.053, "900 K": 0.13}, "doping_at_that_power_factor_per_cm3": {"300 K": null, "600 K": 5e+20, "900 K": 1e+17}, "seebeck_coefficient_at_that_power_factor_microvolt_per_K": {"300 K": null, "600 K": 2, "900 K": 3}, "overlap_of_these_bands_eV": 2.02}, "structure": {"cell": {"a": 10.137, "c": 6.92}, "sites": [["Ba", "6g", 0.388, 0, 0.25], ["Sc", "2b", 0, 0, 0], ["Te", "4d", "1/3", "2/3", 0], ["Te", "6g", 0.7637, 0, 0.25]], "relaxed_in": "r²SCAN+rVV10", "starting_structure": "a calculated one from the Open Quantum Materials Database"}, "ground_state": {"method": "r²SCAN+rVV10", "program": "dft", "energy_above_hull_meV_per_atom": 0, "magnetic_order": "none"}, "notes_on_the_results": {"notes": ["The bands are r²SCAN's, corrected by a fit to HSE06's own levels at 46 k-points. Near the edges the fit misses a point that is left out of it by about 17 meV, on average.", "The bands have an overlap of 2.02 eV, against an overlap of 1.66 eV in r²SCAN with spin–orbit coupling. A narrow gap or an overlap can change much with the method, and these results with it.", "Within 0.3 eV of their top, the valence bands have maxima at a point near k = (0.15, 0.08, 0.17) (2 valleys). Here k is in the reciprocal axes of the conventional cell. Valleys with a barrier of under 15 meV between them count as one. Where two bands cross, the interpolation can make the crossing look like a valley.", "The sums count the calculated bands' states within 1.2 eV of the band edges, with BoltzTraP2's limit on the Fermi function's argument (fd._FD_XMAX) set to 60. For the second set, our script finds the mean squared velocity at each energy in bins of 0.005 meV, on up to eight randomly shifted k-meshes.", "BoltzTraP2 interpolated the bands from 904 k-points that symmetry leaves distinct, and misses further points in and around the overlap by about 8 meV. The crystal's lattice planes lie up to 8.8 Å apart, so each k-point near a band edge was put on a line of 16 across the zone, at right angles to those planes. As a check, the sums were repeated with lines of half as many, and on a coarser mesh of the interpolated bands, each time with other random shifts. That changes the given tables of Seebeck coefficients and conductivities by 4% or less, with a coefficient's size taken as at least 86 μV/K and at most 500. Any that it changes by over 5%, or doesn't give, is null, as is an axis's coefficient wherever its conductivity is. So is any mass or power factor that rests on one, or itself changes by over 10%, or whose best doping isn't settled. The values along an axis are null wherever it conducts under 2% as well as the best, since the fit's errors of a few meV can exceed the bands' own dispersion along it.", "If the real crystal has a gap, even HSE06 may leave it too narrow or closed, since the structure was relaxed without one, which can move the bonds that set it.", "The undoped crystal's own electrons and holes change the coefficient by 10 μV/K or more up to 10²⁰ per cm³ at 300 K, up to 10²¹ at 600 K and up to 10²¹ at 900 K, and the second set's often at heavier doping and lower temperature too. Those values, of which some even have their sign reversed, hang on the overlap, and on giving electrons and holes the same relaxation time.", "The undoped values hang on the overlap, and the coefficient above all on the assumption that electrons and holes have the same relaxation time.", "The values without an axis are for grains of all orientations side by side. It can conduct under 5% as well in the plane of a and b as it does at best, so the coefficient there is of little use, and a few carriers of the other sign can set it.", "The highest power factor is sought among the dopings of 10¹⁷ to 10²¹ per cm³ that give the coefficient the carriers' own sign, and leave the Fermi level within 0.5 eV of the overlap. At 900 K it is still rising at one of those limits. At 600 and 900 K its coefficient is under 100 μV/K in size, so the carriers' own conduction of heat would leave a poor thermoelectric."]}, "run_times": {"this_property": ["r²SCAN single point (18 atoms, 36 k-points): 24 s on 4 vCPUs (AMD EPYC).", "r²SCAN single point (18 atoms, 175 k-points): 11 s on 16 vCPUs (AMD EPYC).", "r²SCAN single point with band energies (18 atoms, 96 k-points, bands at 68 k-points): 21 s on 16 vCPUs (AMD EPYC).", "r²SCAN+SOC single point with band energies, 14 runs (18 atoms, 96 k-points): from 31 s (bands at 4 k-points) to 1.9 min (bands at 63 k-points) on 16 vCPUs (AMD EPYC), summing to 21 min.", "Gaussian-process model of a hybrid's correction to the bands, 4 runs: 1 to 2 s each on 4 vCPUs (AMD EPYC), summing to 5 s.", "HSE06+SOC single point with band energies, 7 runs (18 atoms, 12 k-points, bands at 6 k-points, light settings): 3.1 to 3.8 min each on 32 vCPUs (AMD EPYC), summing to 24 min.", "r²SCAN+SOC single point with band energies, 6 runs (18 atoms, 96 k-points): from 3.1 min to 9.3 min (both of those: bands at 58 k-points) on 16 vCPUs (Intel Xeon), summing to 35 min.", "BoltzTraP2, band interpolation and Boltzmann transport, 3 runs (18 atoms, 28 bands): from 44 s (840 irreducible k-points) to 79 s (904 irreducible k-points) on 4 vCPUs (Intel Xeon), summing to 2.9 min.", "BoltzTraP2, band interpolation and search for valleys (18 atoms, 28 bands, 559 irreducible k-points): 9 s on 4 vCPUs (Intel Xeon).", "Together these used 28 vCPU-hours."]}}